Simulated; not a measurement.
{"formula": "Ca3Ti2O7", "space_group": "Cmc2_1", "property": "Seebeck coefficient against doping and temperature", "of": {"carriers": "holes"}, "method": {"name": "Boltzmann equation at a constant relaxation time, on r²SCAN's bands with spin–orbit coupling", "program": "The DFT code and BoltzTraP2 26.3.1", "known_error": "In our only tests with gaps over 1 eV in r²SCAN, on three oxides and TiCoSb, whose gaps reach 2.2 eV, it fell short of all 14 measured coefficients, typically by a third. Our checks add no k-points between the lines that a note describes, so a value can occasionally be off by several times what they show, above all where many bands cross near an edge, as in a supercell."}, "notes": ["Each mass is that of one parabolic band with as many holes and the same conductivity or Seebeck coefficient.", "The values without an axis are for grains of all orientations side by side.", "While one sign of carrier conducts, the coefficient depends on how the relaxation time changes with energy, and not on its length. The second set of values has scattering in proportion to the density of states, which in doped crystals missed measurements by more, nearly always falling short, and sometimes had the wrong sign.", "Doping only moves the Fermi level in the static crystal's bands, which is crude at 10²¹ per cm³. Phonon drag and polarons are left out, and whether the crystal can be so doped or so heated isn't calculated.", "The remaining notes are on the crystal's structure and ground state.", "The gap in r²SCAN is typically 20 to 30% too narrow, by our tests."], "caution": "Some of these results are doubtful; see the notes after them.", "values": {"net_doping_per_cm3": [1e+18, 1e+19, 1e+20, 1e+21], "seebeck_coefficient_microvolt_per_K": {"300 K": [806, 607, 409, 212], "600 K": [855, 656, 458, 259], "900 K": [886, 688, 489, 290]}, "seebeck_coefficient_with_scattering_by_density_of_states_microvolt_per_K": {"300 K": [786, 588, 390, 199], "600 K": [844, 646, 447, 249], "900 K": [876, 677, 479, 280]}, "seebeck_coefficient_by_axis_microvolt_per_K": {"a": {"300 K": [836, 637, 438, 234], "600 K": [859, 661, 462, 261], "900 K": [880, 682, 483, 283]}, "b": {"300 K": [799, 601, 403, 206], "600 K": [852, 654, 455, 257], "900 K": [885, 687, 489, 290]}, "c": {"300 K": [800, 602, 403, 208], "600 K": [855, 657, 458, 260], "900 K": [889, 691, 492, 294]}}, "conductivity_over_relaxation_time_1e18_per_ohm_m_s": {"300 K": [0.0034, 0.034, 0.34, 3.3], "600 K": [0.0028, 0.028, 0.28, 2.7], "900 K": [0.0023, 0.023, 0.23, 2.3]}, "conductivity_over_relaxation_time_by_axis_1e18_per_ohm_m_s": {"a": {"300 K": [0.0017, 0.017, 0.17, 1.8], "600 K": [0.0016, 0.016, 0.16, 1.6], "900 K": [0.0013, 0.013, 0.13, 1.3]}, "b": {"300 K": [0.0045, 0.045, 0.45, 4.3], "600 K": [0.0035, 0.035, 0.35, 3.4], "900 K": [0.0029, 0.029, 0.29, 2.9]}, "c": {"300 K": [0.004, 0.04, 0.4, 3.8], "600 K": [0.0032, 0.032, 0.32, 3.1], "900 K": [0.0027, 0.027, 0.27, 2.7]}}, "fermi_level_below_the_valence_band_top_eV": {"300 K": [-0.19, -0.13, -0.07, 0.0], "600 K": [-0.42, -0.3, -0.18, -0.05], "900 K": [-0.66, -0.49, -0.31, -0.12]}, "conductivity_mass_in_electron_masses": {"300 K": [8.3, 8.3, 8.3, 8.5], "600 K": [10, 10, 10, 10], "900 K": [12, 12, 12, 12]}, "seebeck_mass_in_electron_masses": {"300 K": [11, 11, 11, 11], "600 K": [8.2, 8.2, 8.2, 7.9], "900 K": [7.0, 7.0, 6.9, 6.8]}, "highest_power_factor_over_relaxation_time_1e10_W_per_m_K2_s": {"300 K": 15, "600 K": 18, "900 K": 19}, "doping_at_that_power_factor_per_cm3": {"300 K": 1e+21, "600 K": 1e+21, "900 K": 1e+21}, "seebeck_coefficient_at_that_power_factor_microvolt_per_K": {"300 K": 212, "600 K": 259, "900 K": 290}, "gap_of_these_bands_eV": 2.9}, "structure": {"cell": {"a": 19.385, "b": 5.406, "c": 5.451}, "sites": [["Ca", "4a", 0, 0.2462, 0], ["Ca", "8b", 0.1876, 0.2415, 0.0761], ["Ti", "8b", 0.0996, 0.2499, 0.5438], ["O", "4a", 0, 0.3215, 0.5516], ["O", "8b", 0.0843, 0.0388, 0.2446], ["O", "8b", 0.1121, 0.4601, 0.824], ["O", "8b", 0.1976, 0.1861, 0.5164]], "relaxed_in": "r²SCAN", "starting_structure": "a calculated one from the Materials Project"}, "ground_state": {"method": "r²SCAN", "program": "dft", "energy_above_hull_meV_per_atom": 11, "magnetic_order": "none"}, "notes_on_the_results": {"notes": ["The holes are so heavy that they may hop rather than move in bands, which the calculation assumes.", "The bands have a gap of 2.90 eV, against a gap of 2.90 eV without spin–orbit coupling.", "Within 0.3 eV of their top, the valence bands have maxima at the zone-boundary point k = (0.5, 0.5, 0.5) (one valley), at the zone-boundary point k = (0.5, 0.5, 0.5) (one valley, 0.03 eV lower), at a point near k = (0.99, 0.35, 0.11) (4 valleys, with one spin, 0.07 eV lower), at Γ (one valley, 0.08 eV lower) and further off at other points. Here k is in the reciprocal axes of the conventional cell. Valleys with a barrier of under 15 meV between them count as one. Where the coupling parts the spins, a valley that is named for a point may lie beside it. Where two bands cross, the interpolation can make the crossing look like a valley.", "The sums count the calculated bands' states within 1.2 eV of the band edges, with BoltzTraP2's limit on the Fermi function's argument (fd._FD_XMAX) set to 60. For the second set, our script finds the mean squared velocity at each energy in bins of 0.005 meV, on up to eight randomly shifted k-meshes.", "BoltzTraP2 interpolated the bands from 238 k-points that symmetry leaves distinct, and misses further points near the edges by about 3 meV. The crystal's lattice planes lie up to 9.7 Å apart, so each k-point near a band edge was put on a line of 12 across the zone, at right angles to those planes. As a check, the sums were repeated with lines of half as many, and with a Fourier series that is smoother from one line to the next, each time with other random shifts. That changes the given tables of Seebeck coefficients and conductivities by 5% or less, with a coefficient's size taken as at least 86 μV/K and at most 500.", "The highest power factor is sought among the dopings of 10¹⁷ to 10²¹ per cm³ that give the coefficient the carriers' own sign, and leave the Fermi level within 0.5 eV of the gap. At 300, 600 and 900 K it is still rising at one of those limits."]}, "run_times": {"this_property": ["r²SCAN+SOC single point with band energies, 3 runs (24 atoms, 36 k-points): from 49 s (bands at 40 k-points) to 2.3 min (bands at 161 k-points) on 16 vCPUs, summing to 4.6 min.", "BoltzTraP2, band interpolation and Boltzmann transport, 3 runs (24 atoms, 46 bands): from 55 s (238 irreducible k-points) to 61 s (126 irreducible k-points) on 4 vCPUs (Intel Xeon), summing to 2.9 min.", "BoltzTraP2, band interpolation and search for valleys (24 atoms, 46 bands, 83 irreducible k-points): 4 s on 4 vCPUs (AMD EPYC).", "Together these used 86 vCPU-minutes."]}}